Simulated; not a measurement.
{"material": "Mg₂Au on 6H-SiC(0001)", "family": "contacts to silicon carbide", "design": {"semiconductor": "6H-SiC", "face": "(0001)", "contact": "Mg2Au"}, "name": "Mg₂Au on 6H-SiC(0001)", "semiconductor": "6H-SiC", "semiconductor_face": "(0001)", "contact": "Mg2Au", "contact_structure": "relaxed from COD 1510233", "contact_space_group": "Pnma", "spin": "none, so any magnetic order is left out", "terminating_element": null, "segregated_element": null, "method": "Periodic cells of alternating semiconductor and contact, each with two interfaces and its own orientation of the contact, which takes the strain. The learned potential PET-MAD chose each cell's endings and arrangement. Our DFT code then relaxed all but the semiconductor's middle in r²SCAN (PAW, 480 eV). A barrier joins r²SCAN's Fermi level to the bulk's HSE06 band edges through the electrostatic potential in that middle, with spin–orbit coupling in the valence edge. It is the named face's, and the interface energy is the mean of that face's and the opposite one's. The interface energy is against the bulk semiconductor and the strained contact, whose strain energy is the learned potential's, at the chemical potentials given, which are in the middle of any range that is left free, and against the pure element for any added atoms. That with no reservoir has each cell at the potentials that favour it least, of those that the two crystals allow. A relaxation has settled once its forces are under 0.12 eV/Å and the next step promises under 0.03 eV, or once they are under 0.35 eV/Å and two steps have gained under 0.03 eV.", "check_against_measurements": {"summary": "This method failed its comparison with measurements on such contacts. Against 8 published barriers of cleanly laid or reacted contacts on bare 6H-SiC, it was 0.39 eV off (root mean square), and 0.18 eV too high on average. Seven more, on oxygen-covered 3C-SiC, were 0.71 eV too low. Over all 15, the difference between two contacts was 0.51 eV off, which is worse than the 0.41 eV of predicting none, and had the right sign in only 12 of 23 pairs that differ by 0.2 eV or more. Most compounds, and interface energies, are unchecked. The calculated gaps are 0.11 to 0.14 eV under the measured ones in Hara's thesis (Kyoto University). So these values are this method's, and aren't known to be a real contact's.", "properties": {}}, "notes": ["with one cell, the barrier is that of the arrangement found, and another search could give a different one", "on this polar face the barrier is rough, as the potential's slope in the semiconductor's middle is followed in a straight line to the face", "every interface is clean and at 0 K; the search lets the outer 3 to 4 Å of each crystal mix, which for a reactive metal can take up most or all of the contact, as that may be only 11 Å thick", "the search is short and can miss the lowest arrangement, and the barriers have no image lowering or band bending", "the k-mesh is shifted to leave out the zone's centre, so states at a band's very edge aren't sampled; a negative barrier means that the Fermi level lies in the band, and its size is rough", "VASP supplied the band edges' small steps from the k-mesh to the true extrema, and the spin–orbit shift", "the search could add or remove outer atoms, so the element that meets the contact needn't be the one that usually ends this face"], "electron_barrier_eV": 0.98, "hole_barrier_eV": 1.93, "hse06_band_gap_eV": 2.91, "interface_energy_J_per_m2": 1.62, "interface_energy_with_no_reservoir_J_per_m2": 1.71, "values_are": "means over the cells", "cells_without_a_result": 0, "barrier_standard_error_eV": 0.27, "barrier_standard_error_is": "from the 0.27 eV by which such a contact's cells usually scatter", "chemical_potentials_against_the_elements_eV": {"Si": -0.36, "C": -0.36, "Mg": -0.39, "Au": -0.78}, "cells": [{"contact_face": "(100)", "contact_strains_percent": [3.4, -4.8], "area_angstrom2": 73.8, "formula": "C81Au16Mg34Si81", "electron_barrier_eV": 0.98, "hole_barrier_eV": 1.93, "interface_energy_J_per_m2": 1.62, "rough_electron_barrier_at_the_opposite_face_eV": 1.05, "k_mesh": [4, 4, 1], "largest_force_eV_per_angstrom": 0.049, "relaxation_settled": true, "thickest_mixed_layer_angstrom": 0.0, "contact_atoms": 50, "contact_atoms_over_3.6_angstrom_from_the_semiconductors": 34, "structure_from_the_learned_potential": {"lattice_angstrom": [[9.23, 0.0, 0.0], [-4.615, 7.993, 0.0], [0.015, 1.03, 35.547]], "species": ["Mg", "Mg", "Au", "Au", "Au", "Au", "Mg", "Mg", "Mg", "Mg", "Mg", "Mg", "Mg", "Mg", "C", "C", "C", "C", "C", "C", "C", "C", "C", "Si", "Si", "Si", "Si", "Si", "Si", "Si", "Si", "Si", "C", "C", "C", "C", "C", "C", "C", "C", "C", "Si", "Si", "Si", "Si", "Si", "Si", "Si", "Si", "Si", "C", "C", "C", "C", "C", "C", "C", "C", "C", "Si", "Si", "Si", "Si", "Si", "Si", "Si", "Si", "Si", "C", "C", "C", "C", "C", "C", "C", "C", "C", "Si", "Si", "Si", "Si", "Si", "Si", "Si", "Si", "Si", "C", "C", "C", "C", "C", "C", "C", "C", "C", "Si", "Si", "Si", "Si", "Si", "Si", "Si", "Si", "Si", "C", "C", "C", "C", "C", "C", "C", "C", "C", "Si", "Si", "Si", "Si", "Si", "Si", "Si", "Si", "Si", "C", "C", "C", "C", "C", "C", "C", "C", "C", "Si", "Si", "Si", "Si", "Si", "Si", "Si", "Si", "Si", "C", "C", "C", "C", "C", "C", "C", "C", "C", "Si", "Si", "Si", "Si", "Si", "Si", "Si", "Si", "Si", "C", "C", "C", "C", "C", "C", "C", "C", "C", "Si", "Si", "Si", "Si", "Si", "Si", "Si", "Si", "Si", "Au", "Au", "Au", "Mg", "Mg", "Mg", "Mg", "Au", "Mg", "Mg", "Mg", "Mg", "Mg", "Mg", "Au", "Au", "Au", "Au", "Mg", "Mg", "Mg", "Mg", "Mg", "Mg", "Mg", "Mg", "Au", "Au", "Au", "Au", "Mg", "Mg", "Mg", "Mg", "Mg", "Mg"], "cartesian_positions_angstrom": [[6.43, 1.886, -14.564], [2.706, 1.94, -14.509], [2.75, 7.212, -14.106], [-2.728, 7.231, -14.118], [4.62, 4.115, -14.137], [0.031, 3.203, -14.072], [0.032, 5.21, -12.056], [0.069, 0.106, -12.14], [3.083, 5.255, -12.066], [6.112, 5.35, -12.06], [1.539, 7.994, -11.936], [4.564, 2.684, -11.933], [-1.572, 8.012, -11.901], [-1.494, 2.698, -11.913], [4.619, 6.209, -10.448], [7.695, 0.895, -10.452], [4.612, 0.888, -10.441], [1.534, 6.204, -10.46], [6.156, 3.558, -10.419], [1.534, 0.854, -10.419], [3.104, 3.572, -10.411], [-1.543, 6.208, -10.432], [-0.036, 3.572, -10.394], [1.535, 4.405, -9.795], [3.032, 1.801, -9.782], [3.089, 7.098, -9.781], [-0.001, 7.082, -9.758], [0.033, 1.793, -9.789], [-1.54, 4.45, -9.722], [4.613, 4.448, -9.732], [6.158, 1.782, -9.743], [-3.092, 7.1, -9.741], [1.536, 4.445, -7.891], [3.075, 1.772, -7.887], [0.003, 7.102, -7.882], [3.073, 7.102, -7.892], [6.151, 1.777, -7.875], [0.004, 1.778, -7.886], [4.625, 4.446, -7.858], [-3.08, 7.098, -7.862], [-1.55, 4.443, -7.852], [3.074, 5.325, -7.242], [1.539, 2.669, -7.244], [-1.542, 7.992, -7.243], [1.542, 7.991, -7.242], [0.0, 5.323, -7.236], [-1.531, 2.66, -7.237], [4.607, 2.666, -7.238], [-0.005, 0.004, -7.244], [-3.078, 5.333, -7.214], [-0.001, 0.0, -5.351], [7.694, 2.664, -5.348], [6.152, 5.329, -5.333], [-1.539, 7.992, -5.351], [1.535, 2.662, -5.352], [0.001, 5.328, -5.347], [1.539, 7.992, -5.352], [4.614, 2.662, -5.348], [3.073, 5.33, -5.348], [3.079, 7.105, -4.72], [6.155, 1.776, -4.72], [4.612, 4.441, -4.719], [-3.079, 7.106, -4.718], [-0.0, 1.775, -4.72], [-1.539, 4.441, -4.718], [0.0, 7.105, -4.72], [3.074, 1.776, -4.72], [1.538, 4.438, -4.72], [3.077, 7.105, -2.831], [6.153, 1.776, -2.831], [4.615, 4.441, -2.831], [-3.077, 7.105, -2.831], [0.0, 1.776, -2.831], [-1.538, 4.441, -2.831], [0.0, 7.105, -2.831], [3.077, 1.776, -2.831], [1.538, 4.441, -2.831], [1.538, 6.217, -2.204], [4.615, 0.888, -2.204], [3.077, 3.553, -2.204], [4.615, 6.217, -2.204], [7.692, 0.888, -2.204], [6.153, 3.553, -2.204], [-1.538, 6.217, -2.204], [1.538, 0.888, -2.204], [0.0, 3.553, -2.204], [1.538, 6.217, -0.317], [4.615, 0.888, -0.317], [3.077, 3.553, -0.317], [4.615, 6.217, -0.317], [7.692, 0.888, -0.317], [6.153, 3.553, -0.317], [-1.538, 6.217, -0.317], [1.538, 0.888, -0.317], [0.0, 3.553, -0.317], [0.0, 0.0, 0.314], [7.692, 2.664, 0.314], [6.153, 5.329, 0.314], [-1.538, 7.993, 0.314], [1.538, 2.664, 0.314], [0.0, 5.329, 0.314], [1.538, 7.993, 0.314], [4.615, 2.664, 0.314], [3.077, 5.329, 0.314], [0.0, 0.0, 2.206], [7.692, 2.664, 2.206], [6.153, 5.329, 2.206], [-1.538, 7.993, 2.206], [1.538, 2.664, 2.206], [0.0, 5.329, 2.206], [1.538, 7.993, 2.206], [4.615, 2.664, 2.206], [3.077, 5.329, 2.206], [1.538, 6.217, 2.831], [4.615, 0.888, 2.831], [3.077, 3.553, 2.831], [4.615, 6.217, 2.831], [7.692, 0.888, 2.831], [6.153, 3.553, 2.831], [-1.538, 6.217, 2.831], [1.538, 0.888, 2.831], [0.0, 3.553, 2.831], [1.533, 6.223, 4.726], [4.615, 0.884, 4.726], [3.076, 3.554, 4.727], [4.614, 6.218, 4.727], [7.688, 0.885, 4.716], [6.156, 3.553, 4.726], [-1.533, 6.222, 4.726], [1.541, 0.886, 4.717], [-0.001, 3.56, 4.717], [3.07, 7.107, 5.348], [6.151, 1.771, 5.344], [4.616, 4.441, 5.349], [-3.071, 7.106, 5.345], [-0.002, 1.777, 5.314], [-1.535, 4.448, 5.347], [-0.001, 7.107, 5.374], [3.078, 1.771, 5.345], [1.534, 4.448, 5.344], [0.001, 1.776, 7.186], [4.614, 4.445, 7.247], [6.149, 1.766, 7.24], [-1.527, 4.452, 7.243], [3.082, 1.768, 7.242], [1.531, 4.45, 7.239], [3.066, 7.107, 7.246], [-3.064, 7.107, 7.243], [-0.001, 7.105, 7.299], [-1.532, 2.664, 7.807], [4.616, 7.999, 7.813], [1.532, 2.664, 7.812], [4.616, 2.664, 7.863], [-3.07, 5.331, 7.868], [3.07, 5.331, 7.87], [1.543, 7.998, 7.913], [-1.543, 7.999, 7.914], [0.003, 5.324, 7.919], [-1.525, 2.66, 9.673], [-0.003, 0.008, 9.685], [1.522, 2.662, 9.68], [4.614, 2.663, 9.766], [3.068, 5.328, 9.776], [-3.067, 5.33, 9.775], [-0.004, 5.315, 9.87], [6.166, 0.011, 9.865], [3.066, 0.007, 9.869], [-0.003, 1.775, 10.308], [4.614, 4.443, 10.391], [3.05, 1.847, 10.406], [6.18, 1.847, 10.406], [3.143, 7.092, 10.419], [-3.146, 7.094, 10.417], [-1.574, 4.382, 10.432], [1.572, 4.386, 10.434], [0.004, 7.103, 10.521], [6.934, 3.1, 12.629], [2.363, 3.108, 12.636], [4.645, 7.026, 12.671], [2.371, 0.421, 12.776], [6.915, 0.419, 12.786], [0.027, 4.399, 13.03], [4.653, 4.376, 13.112], [0.025, 7.065, 13.012], [0.031, 1.567, 14.104], [4.64, 1.65, 14.163], [2.384, 5.87, 14.185], [-2.324, 5.879, 14.193], [6.957, 3.086, 15.41], [2.336, 3.09, 15.417], [6.979, 0.41, 15.709], [2.311, 0.412, 15.713], [4.651, 4.391, 15.855], [0.029, 4.384, 15.854], [4.645, 7.046, 15.979], [0.03, 7.068, 15.801], [4.643, 1.787, 17.232], [0.026, 1.783, 17.107], [-2.27, 5.683, 17.252], [2.331, 5.685, 17.246], [6.939, 0.405, 18.61], [2.332, 0.4, 18.611], [6.976, 3.077, 18.325], [2.324, 3.068, 18.321], [4.633, 7.089, 19.05], [0.022, 6.98, 18.572], [4.641, 4.395, 18.779], [0.037, 4.354, 18.721], [4.623, 0.261, 20.949], [0.005, 1.771, 20.184], [-2.026, 5.826, 20.441], [2.083, 5.85, 20.404]]}, "structure_relaxed_in_r2scan": {"lattice_angstrom": [[9.23, 0.0, 0.0], [-4.615, 7.993, 0.0], [0.09, 0.939, 35.504]], "species": ["Mg", "Mg", "Au", "Au", "Au", "Au", "Mg", "Mg", "Mg", "Mg", "Mg", "Mg", "Mg", "Mg", "C", "C", "C", "C", "C", "C", "C", "C", "C", "Si", "Si", "Si", "Si", "Si", "Si", "Si", "Si", "Si", "C", "C", "C", "C", "C", "C", "C", "C", "C", "Si", "Si", "Si", "Si", "Si", "Si", "Si", "Si", "Si", "C", "C", "C", "C", "C", "C", "C", "C", "C", "Si", "Si", "Si", "Si", "Si", "Si", "Si", "Si", "Si", "C", "C", "C", "C", "C", "C", "C", "C", "C", "Si", "Si", "Si", "Si", "Si", "Si", "Si", "Si", "Si", "C", "C", "C", "C", "C", "C", "C", "C", "C", "Si", "Si", "Si", "Si", "Si", "Si", "Si", "Si", "Si", "C", "C", "C", "C", "C", "C", "C", "C", "C", "Si", "Si", "Si", "Si", "Si", "Si", "Si", "Si", "Si", "C", "C", "C", "C", "C", "C", "C", "C", "C", "Si", "Si", "Si", "Si", "Si", "Si", "Si", "Si", "Si", "C", "C", "C", "C", "C", "C", "C", "C", "C", "Si", "Si", "Si", "Si", "Si", "Si", "Si", "Si", "Si", "C", "C", "C", "C", "C", "C", "C", "C", "C", "Si", "Si", "Si", "Si", "Si", "Si", "Si", "Si", "Si", "Au", "Au", "Au", "Mg", "Mg", "Mg", "Mg", "Au", "Mg", "Mg", "Mg", "Mg", "Mg", "Mg", "Au", "Au", "Au", "Au", "Mg", "Mg", "Mg", "Mg", "Mg", "Mg", "Mg", "Mg", "Au", "Au", "Au", "Au", "Mg", "Mg", "Mg", "Mg", "Mg", "Mg"], "cartesian_positions_angstrom": [[6.341, 1.938, -14.56], [2.636, 2.004, -14.498], [2.739, 7.274, -14.12], [-2.843, 7.289, -14.125], [4.567, 4.188, -14.128], [-0.099, 3.353, -14.146], [0.062, 5.19, -12.056], [0.046, 0.078, -12.109], [3.084, 5.287, -12.058], [6.129, 5.35, -12.077], [1.533, 7.988, -11.934], [4.564, 2.694, -11.942], [-1.584, 8.002, -11.913], [-1.454, 2.686, -11.929], [4.627, 6.208, -10.435], [7.705, 0.889, -10.439], [4.617, 0.882, -10.432], [1.543, 6.2, -10.445], [6.165, 3.555, -10.421], [1.541, 0.846, -10.408], [3.114, 3.568, -10.407], [-1.54, 6.202, -10.425], [-0.026, 3.567, -10.385], [1.548, 4.402, -9.789], [3.042, 1.795, -9.782], [3.096, 7.093, -9.773], [0.001, 7.08, -9.758], [0.041, 1.784, -9.783], [-1.536, 4.445, -9.726], [4.622, 4.446, -9.735], [6.164, 1.78, -9.75], [-3.084, 7.093, -9.737], [1.543, 4.436, -7.883], [3.078, 1.773, -7.882], [0.003, 7.1, -7.875], [3.08, 7.101, -7.882], [6.156, 1.773, -7.872], [0.005, 1.772, -7.881], [4.627, 4.442, -7.854], [-3.075, 7.092, -7.855], [-1.544, 4.443, -7.848], [3.077, 5.323, -7.242], [1.541, 2.662, -7.243], [-1.538, 7.992, -7.242], [1.542, 7.988, -7.243], [0.006, 5.321, -7.239], [-1.53, 2.661, -7.239], [4.613, 2.661, -7.24], [0.003, -0.001, -7.241], [-3.074, 5.326, -7.214], [-0.0, -0.002, -5.346], [7.693, 2.661, -5.345], [6.154, 5.328, -5.329], [-1.536, 7.992, -5.347], [1.54, 2.663, -5.347], [0.002, 5.327, -5.344], [1.54, 7.991, -5.349], [4.616, 2.662, -5.346], [3.077, 5.328, -5.347], [3.078, 7.104, -4.72], [6.155, 1.774, -4.72], [4.615, 4.439, -4.717], [-3.076, 7.105, -4.717], [0.001, 1.774, -4.719], [-1.536, 4.438, -4.717], [0.001, 7.104, -4.72], [3.077, 1.775, -4.72], [1.54, 4.439, -4.719], [3.077, 7.105, -2.831], [6.153, 1.776, -2.831], [4.615, 4.441, -2.831], [-3.077, 7.105, -2.831], [0.0, 1.776, -2.831], [-1.538, 4.441, -2.831], [0.0, 7.105, -2.831], [3.077, 1.776, -2.831], [1.538, 4.441, -2.831], [1.538, 6.217, -2.204], [4.615, 0.888, -2.204], [3.077, 3.553, -2.204], [4.615, 6.217, -2.204], [7.692, 0.888, -2.204], [6.153, 3.553, -2.204], [-1.538, 6.217, -2.204], [1.538, 0.888, -2.204], [0.0, 3.553, -2.204], [1.538, 6.217, -0.317], [4.615, 0.888, -0.317], [3.077, 3.553, -0.317], [4.615, 6.217, -0.317], [7.692, 0.888, -0.317], [6.153, 3.553, -0.317], [-1.538, 6.217, -0.317], [1.538, 0.888, -0.317], [0.0, 3.553, -0.317], [0.0, 0.0, 0.314], [7.692, 2.664, 0.314], [6.153, 5.329, 0.314], [-1.538, 7.993, 0.314], [1.538, 2.664, 0.314], [0.0, 5.329, 0.314], [1.538, 7.993, 0.314], [4.615, 2.664, 0.314], [3.077, 5.329, 0.314], [0.0, 0.0, 2.206], [7.692, 2.664, 2.206], [6.153, 5.329, 2.206], [-1.538, 7.993, 2.206], [1.538, 2.664, 2.206], [0.0, 5.329, 2.206], [1.538, 7.993, 2.206], [4.615, 2.664, 2.206], [3.077, 5.329, 2.206], [1.538, 6.217, 2.831], [4.615, 0.888, 2.831], [3.077, 3.553, 2.831], [4.615, 6.217, 2.831], [7.692, 0.888, 2.831], [6.153, 3.553, 2.831], [-1.538, 6.217, 2.831], [1.538, 0.888, 2.831], [0.0, 3.553, 2.831], [1.533, 6.22, 4.725], [4.614, 0.882, 4.724], [3.075, 3.552, 4.727], [4.614, 6.218, 4.727], [7.687, 0.886, 4.713], [6.154, 3.553, 4.727], [-1.535, 6.22, 4.725], [1.541, 0.886, 4.713], [-0.0, 3.557, 4.713], [3.069, 7.106, 5.349], [6.15, 1.77, 5.347], [4.614, 4.441, 5.356], [-3.072, 7.106, 5.349], [-0.001, 1.776, 5.315], [-1.534, 4.447, 5.348], [-0.001, 7.105, 5.373], [3.078, 1.77, 5.348], [1.534, 4.447, 5.349], [-0.002, 1.776, 7.179], [4.613, 4.441, 7.252], [6.148, 1.767, 7.239], [-1.534, 4.45, 7.239], [3.078, 1.768, 7.24], [1.532, 4.449, 7.242], [3.065, 7.107, 7.244], [-3.07, 7.106, 7.242], [-0.002, 7.105, 7.296], [-1.532, 2.661, 7.812], [4.612, 8.005, 7.819], [1.527, 2.661, 7.816], [4.613, 2.661, 7.876], [-3.074, 5.33, 7.879], [3.071, 5.332, 7.881], [1.54, 7.998, 7.92], [-1.546, 7.996, 7.917], [-0.002, 5.323, 7.92], [-1.528, 2.658, 9.676], [-0.005, 0.022, 9.689], [1.517, 2.657, 9.683], [4.61, 2.661, 9.774], [3.07, 5.332, 9.784], [-3.076, 5.33, 9.777], [-0.004, 5.315, 9.879], [6.159, 0.009, 9.878], [3.06, 0.007, 9.868], [-0.008, 1.782, 10.332], [4.614, 4.441, 10.439], [3.046, 1.841, 10.41], [6.176, 1.844, 10.411], [3.142, 7.096, 10.421], [-3.151, 7.094, 10.416], [-1.585, 4.385, 10.42], [1.578, 4.385, 10.42], [-0.007, 7.108, 10.546], [6.917, 3.091, 12.582], [2.334, 3.091, 12.601], [4.632, 7.041, 12.615], [2.36, 0.399, 12.772], [6.924, 0.413, 12.805], [0.01, 4.426, 12.831], [4.637, 4.389, 13.071], [0.023, 7.079, 13.036], [0.036, 1.715, 13.968], [4.644, 1.669, 14.163], [2.297, 5.795, 14.108], [-2.244, 5.793, 14.139], [6.971, 3.064, 15.466], [2.365, 3.065, 15.481], [6.993, 0.387, 15.682], [2.358, 0.376, 15.63], [4.682, 4.394, 15.772], [0.059, 4.378, 15.636], [4.658, 7.055, 15.528], [0.055, 7.054, 15.816], [4.64, 1.795, 17.24], [0.038, 1.707, 17.029], [-2.387, 5.755, 17.189], [2.455, 5.741, 17.186], [6.925, 0.423, 18.587], [2.347, 0.445, 18.583], [6.964, 3.099, 18.309], [2.302, 3.098, 18.334], [4.66, 7.081, 18.963], [-0.002, 7.021, 18.522], [4.631, 4.375, 18.753], [0.023, 4.403, 18.491], [4.631, 0.186, 20.916], [0.003, 1.835, 20.144], [-2.053, 5.807, 20.322], [2.069, 5.83, 20.349]]}}], "notes_on_the_results": {"notes": ["the search could add or remove atoms at the chemical potentials given, as if from a reservoir, and the interface energy includes what that gained; had the two crystals been their only source, with pure elements left over, the same cells would give 1.71 J/m², or less if those elements reacted in turn"]}, "run_times": ["structure search with the learned potential PET-MAD (212 atoms): 999 s on 16 vCPUs (AMD EPYC).", "r²SCAN relaxation in our DFT code (212 atoms): 165 s on 16 vCPUs (AMD EPYC).", "r²SCAN single point in our DFT code (212 atoms): 728 s on 16 vCPUs (AMD EPYC)."]}